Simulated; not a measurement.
{"formula": "Sc2S3", "space_group": "P-1", "property": "point defect", "of": {"defect": "interstitial S"}, "method": {"name": "r²SCAN supercell at one k-point, searched from several starting structures in PBEsol, corrected for its size, and set against HSE06's band edges", "program": "VASP 6.6.1, with our DFT code for the band edges and the permittivity, and pydefect 0.10.1 for the correction"}, "notes": ["Charges from 0 to −2 were calculated, in a supercell of 60 atoms whose images lie 11.1 Å apart. There, at one mean-value k-point, away from Γ, VASP relaxed ten defect structures with PBEsol, and then, with r²SCAN, the best at each charge that the defect held. A relaxation stops, often at its first step in the second functional, once it is predicted to gain under 4 meV more in the first or 8 meV in the second, and that gain is counted. One that runs out of steps may have up to 50 meV left. The size correction (after Kumagai and Oba) uses a static permittivity of 19 to 20 by axis.", "The remaining notes are on the crystal's structure and ground state.", "The gap in r²SCAN is typically 20 to 30% too narrow, by our tests."], "caution": "Some of these results are doubtful; see the notes after them.", "structure": {"cell": {"a": 6.41, "b": 6.409, "c": 12.266, "alpha": 79.98, "beta": 85.02, "gamma": 60.04}, "sites": [["Sc", "1a", 0, 0, 0], ["Sc", "1g", 0, 0.5, 0.5], ["Sc", "2i", 0.3324, 0.3327, 0], ["Sc", "2i", 0.3329, 0.8409, 0.4778], ["Sc", "2i", 0.3349, 0.7474, 0.7531], ["S", "2i", 0.0086, 0.7069, 0.8806], ["S", "2i", 0.0258, 0.1134, 0.6186], ["S", "2i", 0.3214, 0.4858, 0.6185], ["S", "2i", 0.3335, 0.0309, 0.8806], ["S", "2i", 0.343, 0.6171, 0.1213], ["S", "2i", 0.3467, 0.218, 0.3815]], "relaxed_in": "r²SCAN", "starting_structure": "a guess, made by putting other elements into another crystal's structure, and relaxing or resizing it with learned potentials"}, "values": {"host_band_gap_eV": 2.23, "stable_charges": [0], "further_charges_may_be_stable": true, "transition_levels": [], "formation_energy_with_fermi_level_at_valence_band_top_eV": {"0": 1.35, "-1": 3.71}, "formation_energy_with_fermi_level_in_mid_gap_eV": 1.35, "growth_for_these_energies": {"favours_the_defect": "most", "chemical_potentials_from_elements_at_0_K_eV": {"S": 0.0}, "in_equilibrium_with": ["elemental S"]}, "opposite_growth": {"chemical_potentials_from_elements_at_0_K_eV": {"S": -1.73}, "in_equilibrium_with": ["solid Sc₃S₄ (structure by analogy)"], "adds_to_formation_energy_eV": 1.73}}, "ground_state": {"method": "r²SCAN", "program": "our DFT code", "energy_above_hull_meV_per_atom": 12, "magnetic_order": "none"}, "notes_on_the_results": {"notes": ["Aligned by the mean electrostatic potential, HSE06's valence-band top lies 0.30 eV below r²SCAN's, and its conduction-band bottom 0.32 eV above r²SCAN's, whose gap is 1.61 eV with the supercell's settings. Unless it is said below, a deep level stays put while those edges move, so its depth changes by that edge's shift.", "The defect is neutral at every Fermi level, with no level in the gap. No negative state was found to be stable in the gap (though the crossing (0/−1) lies only 0.13 eV inside the conduction band).", "At a charge of 0, it has 1 S at 2.12 Å and 1 Sc at 2.52 Å, and one S atom has moved 1.1 Å away from it.", "No run was made at a positive charge, since the search stops where PBEsol shows no level of the defect's own for more holes, so such a state isn't ruled out.", "At a charge of −1, where it isn't stable, the last carriers may be the band's own, which only so small a cell holds near the defect. Only its likeliest places were calculated, so a lower one may have been missed. Only the nearest neighbours are listed, so longer bonds may be left out.", "The remaining notes are on the crystal's structure and ground state.", "The crystal lies 12 meV per atom above another structure of this formula, one from the Materials Project in space group Fddd."], "on_the_method": {"known_error": "This sort of defect wasn't checked systematically, but donors' levels deeper than 0.1 eV were 0.4 eV from measured ones on average, and anion vacancies' 0.6 eV; formation energies were 0.5 eV off for Schottky and Frenkel pairs, nearly all in halides, and a like calculation of neutral oxygen vacancies was 0.8 eV off."}}, "run_times": {"this_property": ["Our DFT code, r²SCAN single point (20 atoms, 24 k-points): 12 s on 4 vCPUs (AMD EPYC).", "Our DFT code, HSE06 single point with band energies (20 atoms, 30 k-points, bands at 5 k-points): 3.9 min on 32 vCPUs (AMD EPYC).", "Our DFT code, r²SCAN single point with band energies (20 atoms, 60 k-points, bands at 4 k-points): 14 s on 16 vCPUs (AMD EPYC).", "Our DFT code, r²SCAN DFPT Γ-point phonons, permittivity and Born charges with their ground state (20 atoms, 40 k-points, further k-points of its own for the field's response): 1.8 min on 16 vCPUs (AMD EPYC).", "pydefect, finite-size charge corrections, 5 runs: 2 s each on 4 vCPUs (AMD EPYC), summing to 10 s.", "Its runs, timed or not, include those on the perfect crystal, and any on an element, but not those behind its hull of competing phases."]}}